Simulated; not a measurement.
{"formula": "CsRbNiH6", "space_group": "P3m1", "property": "band gap", "method": {"name": "HSE06, without phonons or spin–orbit coupling, but for the values that name the coupling", "program": "dft", "known_error": "In our tests on eight compounds of Cr, Fe, Co or Ni without moments, HSE06's gap was always wider than the measured one, by 0.5 to 2.3 eV, about as much as it lay above plain r²SCAN's."}, "caution": "The crystal's structure or ground state is in some doubt; see the notes after the results.", "values": {"band_gap_eV": 4.21, "gap_type": "indirect", "valence_top_at": "K", "conduction_bottom_at": "M", "least_direct_gap_eV": 4.27, "least_direct_gap_at": "M", "band_gap_with_spin_orbit_eV": 4.2}, "structure": {"cell": {"a": 5.662, "c": 5.024}, "sites": [["Cs", "1a", 0, 0, 0], ["Rb", "1b", "1/3", "2/3", 0.4124], ["Ni", "1c", "2/3", "1/3", 0.6607], ["H", "3d", 0.542, 0.458, 0.8335], ["H", "3d", 0.7924, 0.2076, 0.4899]], "relaxed_in": "r²SCAN+rVV10", "starting_structure": "a calculated one from the Alexandria database"}, "ground_state": {"method": "r²SCAN+rVV10", "program": "dft", "energy_above_hull_meV_per_atom": 39, "band_gap_eV": 3.52, "magnetic_order": "none"}, "notes_on_the_results": {"notes": ["The gap with spin–orbit coupling is HSE06's, less the 0.01 eV that the coupling takes from the gap in r²SCAN on this structure.", "The remaining notes are on the crystal's structure and ground state.", "The crystal's strongest bonds, judged by their lengths, formed layers before its relaxation, and now form a three-dimensional network."]}, "run_times": {"this_property": ["HSE06 single point (9 atoms, 48 k-points): 9 s on 16 vCPUs (Intel Xeon).", "r²SCAN single point, 2 runs (9 atoms): 5 s (80 k-points) and 10 s (384 k-points) on 4 vCPUs (Intel Xeon).", "r²SCAN single point with band energies, 2 runs (9 atoms, 80 k-points): 7 s (bands at 21 k-points) and 12 s (bands at 75 k-points) on 4 vCPUs (Intel Xeon).", "r²SCAN+SOC single point with band energies (9 atoms, 80 k-points, with a search for the band edges over many further k-points): 13 s on 16 vCPUs (Intel Xeon).", "Together these used 8.1 vCPU-minutes.", "Of these, the runs added for a study of the band edges with spin–orbit coupling (methods run: r²SCAN, r²SCAN+SOC) used 5.7 vCPU-minutes.", "A calculation may also rest on runs that weren't added for it."]}}